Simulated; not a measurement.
{"series": "Adatoms on two layers of pseudomorphic Rh on Ru(0001)", "what_changes": "the adatom", "about": "These values are gathered from the members' own records, and the series may have further members that aren't given here. A pair of members is compared in the methods that have both. The methods disagree on it if two put it in opposite orders, each by more than any stated margin, and it's otherwise too close to tell if one is within that margin. Signs are counted likewise. A percentage is null where the mean size is within the margin. Agreement between methods doesn't show that they're right.", "quantities": [{"quantity": "barrier for hopping, in the easiest direction, in eV", "methods_and_checks": ["Plane-wave PAW in the DFT code. Sites and paths were searched on a learned potential that was corrected to each member's first method, and were converged in every semilocal one, while any hybrid's values are single points. A barrier for hopping is the highest saddle on the lowest route that was found from the adatom's lowest site to a copy of it, less that site's energy. On flat faces, mostly of metals, r²SCAN+rVV10's barriers have a median error of 26% against 87 measurements, which misses our mark of 20%. No strained, capped, alloyed or partly covered metal was among them."], "members": [{"member": "Co", "note": "Its own record lists a doubt.", "PBEsol": 0.293, "r²SCAN+rVV10": 0.174, "RPBE": 0.224}, {"member": "Cu", "note": "Its own record lists a doubt.", "PBEsol": 0.116, "r²SCAN+rVV10": 0.118, "RPBE": 0.099}, {"member": "Mo", "note": "Its own record lists a doubt.", "PBEsol": 0.54, "r²SCAN+rVV10": 0.505, "RPBE": 0.495}, {"member": "Ru", "note": "Its own record lists a doubt.", "PBEsol": 0.449, "r²SCAN+rVV10": 0.187, "RPBE": 0.319}, {"member": "Rh", "note": "Its own record lists a doubt.", "PBEsol": 0.301, "r²SCAN+rVV10": 0.183, "RPBE": 0.252}, {"member": "W", "note": "Its own record lists a doubt.", "PBEsol": 0.528, "r²SCAN+rVV10": 0.502, "RPBE": 0.481}], "agreement": {"margin": 0.02, "all methods": {"on_each_member's_sign": {"agree": 6, "disagree": 0}, "on_each_pair's_order": {"agree": 11, "disagree": 0, "too_close_to_tell": 4}}, "r²SCAN+rVV10 against PBEsol": {"on_each_member's_sign": {"agree": 6, "disagree": 0}, "on_each_pair's_order": {"agree": 11, "disagree": 0, "too_close_to_tell": 4}, "mean_difference": -0.093, "mean_absolute_difference_as_percent_of_the_mean_size": 25.2, "mean_absolute_difference_in_changes_between_members_as_percent_of_their_mean_size": 56.6}, "RPBE against PBEsol": {"on_each_member's_sign": {"agree": 6, "disagree": 0}, "on_each_pair's_order": {"agree": 13, "disagree": 0, "too_close_to_tell": 2}, "mean_difference": -0.0595, "mean_absolute_difference_as_percent_of_the_mean_size": 16.0, "mean_absolute_difference_in_changes_between_members_as_percent_of_their_mean_size": 21.5}}}, {"quantity": "adsorption energy, in eV", "methods_and_checks": ["Plane-wave PAW in the DFT code. Sites and paths were searched on a learned potential that was corrected to each member's first method, and were converged in every semilocal one, while any hybrid's values are single points. An adsorption energy is from the clean slab and the free atom, and is negative where the atom binds. Against 26 measured adsorption energies of metal atoms, nearly all on metals, r²SCAN+rVV10's median error is 26% (0.53 eV; always guessing the measured median gives 15%), and it binds too strongly in 21. That misses our mark of 10%."], "members": [{"member": "Co", "note": "Its own record lists a doubt.", "PBEsol": -4.666, "r²SCAN+rVV10": -3.994, "RPBE": -3.41}, {"member": "Cu", "note": "Its own record lists a doubt.", "PBEsol": -3.48, "r²SCAN+rVV10": -3.502, "RPBE": -2.629}, {"member": "Mo", "note": "Its own record lists a doubt.", "PBEsol": -6.161, "r²SCAN+rVV10": -4.971, "RPBE": -4.773}, {"member": "Ru", "note": "Its own record lists a doubt.", "PBEsol": -5.822, "r²SCAN+rVV10": -4.833, "RPBE": -4.318}, {"member": "Rh", "note": "Its own record lists a doubt.", "PBEsol": -5.26, "r²SCAN+rVV10": -4.387, "RPBE": -3.893}, {"member": "W", "note": "Its own record lists a doubt.", "PBEsol": -7.744, "r²SCAN+rVV10": -6.8, "RPBE": -6.323}], "agreement": {"margin": 0.02, "all methods": {"on_each_member's_sign": {"agree": 6, "disagree": 0}, "on_each_pair's_order": {"agree": 15, "disagree": 0}}, "r²SCAN+rVV10 against PBEsol": {"on_each_member's_sign": {"agree": 6, "disagree": 0}, "on_each_pair's_order": {"agree": 15, "disagree": 0}, "mean_difference": 0.774, "mean_absolute_difference_as_percent_of_the_mean_size": 14.2, "mean_absolute_difference_in_changes_between_members_as_percent_of_their_mean_size": 26.9}, "RPBE against PBEsol": {"on_each_member's_sign": {"agree": 6, "disagree": 0}, "on_each_pair's_order": {"agree": 15, "disagree": 0}, "mean_difference": 1.3, "mean_absolute_difference_as_percent_of_the_mean_size": 23.5, "mean_absolute_difference_in_changes_between_members_as_percent_of_their_mean_size": 14.3}}}]}